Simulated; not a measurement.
{"formula": "Ca3CdON2", "space_group": "P4/mmm", "property": "band gap", "method": {"name": "HSE06, without phonons or spin–orbit coupling, but for the values that name the coupling", "program": "dft", "known_error": "In our tests on 27 semiconductors to which it gave under 1 eV, HSE06 missed the measured gap by 0.2 eV on average."}, "structure": {"cell": {"a": 3.526, "c": 9.059}, "sites": [["Ca", "1a", 0, 0, 0], ["Ca", "2h", 0.5, 0.5, 0.252], ["Cd", "1b", 0, 0, 0.5], ["O", "1c", 0.5, 0.5, 0], ["N", "2g", 0, 0, 0.2727]], "relaxed_in": "r²SCAN", "starting_structure": "a calculated one, made by putting other elements into a structure from the Materials Project or the Crystallography Open Database and relaxing it with the learned potential PET-OMat"}, "values": {"band_gap_eV": 0.67, "gap_type": "indirect", "valence_top_at": "Z", "conduction_bottom_at": "R", "least_direct_gap_eV": 1.72, "least_direct_gap_at": "R", "band_gap_with_spin_orbit_eV": 0.65}, "ground_state": {"method": "r²SCAN", "program": "dft", "energy_above_hull_meV_per_atom": 15, "band_gap_eV": 0.12, "magnetic_order": "none"}, "notes_on_the_results": {"notes": ["The gap with spin–orbit coupling is HSE06's, less the 0.02 eV that the coupling takes from the gap in r²SCAN on this structure."]}, "run_times": {"this_property": ["HSE06 single point (7 atoms, 128 k-points): 14 s on 16 vCPUs (Intel Xeon).", "r²SCAN+SOC single point with band energies (7 atoms, 128 k-points, with a search for the band edges over many further k-points): 13 s on 16 vCPUs (Intel Xeon).", "Together these used 7.2 vCPU-minutes.", "Of these, the runs added for a study of the band edges with spin–orbit coupling (methods run: r²SCAN+SOC) used 3.5 vCPU-minutes.", "A calculation may also rest on runs that weren't added for it."]}}